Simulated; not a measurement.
{"formula": "ZrSi", "space_group": "Pnma", "property": "relaxed structure and ground state", "method": {"name": "optB88-vdW", "program": "VASP 6.6.1", "in_general": "The crystal is relaxed with density functional theory in VASP, a plane-wave PAW code, using optB88-vdW, a nonlocal van der Waals functional, with spin. DFT starts from a learned potential's guess (PET-MAD or PET-OMat) where that lies near the starting structure, and from the starting structure too where the guess goes far. A few collinear magnetic orders are tried wherever a moment survives, and the relaxation keeps the starting symmetry unless such an order lowers it. All this is at 0 K, for perfectly ordered crystals, without zero-point energy, spin–orbit coupling or a Hubbard U. VASP gives the energies, forces and stresses, and our own optimiser moves the atoms and the cell, with the stress corrected for the finite cutoff."}, "values": {"volume_Å3_per_atom": 17.83, "density_g_per_cm3": 5.56, "formation_energy_eV_per_atom": -0.873, "band_gap_eV": 0.0, "magnetic_order": "none"}, "structure": {"cell": {"a": 7.034, "b": 3.805, "c": 5.328}, "sites": [["Zr", "4c", 0.1758, 0.25, 0.1256], ["Si", "4c", 0.0436, 0.25, 0.6398]], "relaxed_in": "optB88-vdW", "starting_structure": "a calculated one from the Materials Project", "before_relaxation": {"space_group": "Pnma", "cell": {"a": 7.007, "b": 3.793, "c": 5.317}, "sites": [["Zr", "4c", 0.1752, 0.25, 0.1246], ["Si", "4c", 0.0427, 0.25, 0.6369]]}}, "notes_on_the_results": {"notes": ["Relaxed ZrSi: space group Pnma, 8 atoms in the primitive cell, 17.83 Å³ per atom, 5.56 g/cm³", "Neighbours: Zr has 7 Si at 2.74 to 2.95 Å and 6 Zr (2 at 3.39 and 4 at 3.44 Å). Si has 2 Si at 2.49 Å and 7 Zr at 2.74 to 2.95 Å.", "Formation energy: −0.873 eV per atom, from hcp Zr (space group P6_3/mmc) and Si (space group Fd-3m).", "Magnetism: no moments. No lower state came from starting with parallel spins.", "Band gap (optB88-vdW): none, as the valence and conduction bands overlap, by at least 0.60 eV. The density of states at the Fermi level, averaged over about 0.1 eV, is 0.24 per eV per atom."]}, "run_times": {"this_calculation": ["VASP, optB88-vdW single point, 4 runs (8 atoms): from 28 s (36 k-points, spin-polarised, light settings) to 80 s (320 k-points) on 16 vCPUs, summing to 3.7 min.", "The learned potential PET-OMat, finite-difference Hessian to precondition DFT's relaxation (8 atoms): 8 s on 4 vCPUs (AMD EPYC).", "VASP, optB88-vdW relaxation (8 atoms, 140 k-points, 4 steps): 2.4 min on 16 vCPUs (AMD EPYC).", "VASP, optB88-vdW single point with band energies (8 atoms, 320 k-points, bands at 655 k-points): 4.5 min on 16 vCPUs (AMD EPYC).", "Together these used 2.9 vCPU-hours."]}}